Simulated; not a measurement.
{"step": "Mo(CO)2(NO)* → Mo(CO)2* + NO*", "face": "Mo(321)", "about": "Part of a network of reactions for the thermal atomic layer deposition of Mo on itself. The slab was cut from the crystal at rev-vdW-DF2's lattice (a = 3.149 Å), and is 8.2 Å thick, with its lowest 45% of atoms held. It has narrow (110) terraces, between close-packed steps. In rev-vdW-DF2's tests of this slab with Cl, CO and an adatom, a finer k-mesh than the energies' moved an energy of adsorption by up to 0.02 eV (0.9%), a wider cell (where the site was the same) by 0.010 eV (0.5%), and more held layers by 0.007 eV (0.4%), where the percentages are of those energies' mean size.", "method": "Plane-wave PAW DFT in our DFT code. rev-vdW-DF2 made the structures and vibrations, from starts that learned potentials proposed, and r²SCAN+rVV10, optB88-vdW and RPBE are single points on those structures. optB88-vdW is close kin to rev-vdW-DF2, so their agreement shows little, and RPBE has no dispersion, so it binds large fragments too weakly. A star marks what is adsorbed. Each fragment is alone in its cell on a clean face, where a film that grows is crowded and rough. Energies are electronic, with no zero-point energy unless they say so. The slab is Mo66, with its lowest 30 atoms held, in a cell of 1.11 nm² by 22.5 Å, with a dipole correction. Its k-mesh is 2×2 shifted for structures and 3×3 for energies, which are extrapolated from a Gaussian smearing of 0.2 eV. Each energy had a search for lower electronic states. rev-vdW-DF2's also tested for a magnet, and the other methods have spin only where it found one. Wavenumbers are with the slab held still, so by the reduced mass the stretch of a bond to one of its atoms is too low, by up to about half where that atom is much the lighter. Reactants and products are each at their lowest found, and apart, from runs that aren't among those timed here. Atoms count as bonded within 1.22 times the sum of their covalent radii plus 0.1 Å, and hollows of different stacking aren't told apart.", "search": "The learned potential PET-MAD began 18 scans and 40 guesses with the bonds half made, and refined the lowest, which it also tried at 24 other places. Another learned potential climbed from 32 copies of the lowest tops. DFT tried 3 of the lowest paths, and a lower one may exist. Moves between sites and conformers are taken to be faster than the step. One calculator jumped between all these structures, which is the likely cause of any warning on its trajectory's energy.", "known_errors": ["Against 15 barriers of small molecules on Ru, Rh, Ir and NiAl, derived from measurements (three are those of functionals that match molecular beams, one of them RPBE), the mean absolute error was 0.41 eV (46% of the mean size) in rev-vdW-DF2, 0.50 (55%) in r²SCAN+rVV10, 0.35 (39%) in optB88-vdW and 0.16 (18%) in RPBE. On average rev-vdW-DF2 put the 7 from the gas 0.56 eV (77%) too low, the 5 splittings on the surface 0.29 eV (31%) too low and the 3 recombinations 0.28 eV (22%) too high. In rev-vdW-DF2, 29 differences between them of over 0.2 eV (0.87 on average) were 58% off, and 86% had the right sign. So rev-vdW-DF2 missed our pass mark (0.2 eV and 25%, with differences under 50% off and 85% right in sign). RPBE met it. Trends between faces are barely tested. No measured case had a halogen, a precursor or a large ligand, or was on Mo or a silicide.", "In all 26 whole reactions that were checked against tabulated enthalpies (of metal halides, carbonyls and RuO₄), all four methods put the way from the gaseous precursor to the film too far uphill, by a mean 1.6 to 1.9 eV a molecule (47% to 57% of the mean size). Their spread doesn't show this error, and how it's shared among the steps is unknown.", "A random 162 steps were searched again on PET-MAD alone, about three times as hard and from another seed. In rev-vdW-DF2 its top was over 0.1 eV lower (about 14% of a typical barrier) in 24, and that much higher in 11. Only 10 of the lower ones were converged saddles that lead to the products, and those were at most 0.5 eV lower.", "As a test of the program alone, VASP made r²SCAN+rVV10 single points on the same structures for 1099 steps of smaller fragments without spin. Its barriers differed from our DFT code's by a mean 0.004 eV (0.6% of their mean size), and by at most 0.03."], "outcome": "The top is a saddle that was converged on DFT's forces, with a negative curvature along its mode. DFT relaxations from its two sides gave the structures before and after it. Those could stop at 0.05 eV/Å, so either may be a shelf and no true minimum.", "top_above_the_reactants_eV": {"rev-vdW-DF2": 0.73, "r²SCAN+rVV10": 0.71, "optB88-vdW": 0.71, "RPBE": 0.5, "range": "0.23 eV, 35% of their mean size (0.02 eV without RPBE)"}, "reaction_energy_eV": {"rev-vdW-DF2": 0.07, "r²SCAN+rVV10": 0.06, "optB88-vdW": 0.04, "RPBE": -0.2, "range": "0.27 eV, of values near zero (0.03 eV without RPBE)", "signs": "differ, but only by RPBE's"}, "rates": {"about": "By transition-state theory, at kT/h over the highest in free energy of the top and the two sides, with no tunnelling, diffusion or count of equivalent paths. Where two fragments meet, a constant is per site, and is to be multiplied by both coverages. The adsorbate's atoms vibrate harmonically on a rigid slab, with imaginary modes and those under 50 cm⁻¹ raised to that, which understates the entropy of what is loosely bound.", "°C": [200, 300, 400], "forward": {"rev-vdW-DF2_zero_point_change_to_the_top_eV": -0.01, "rev-vdW-DF2_prefactor_over_the_top_at_300_°C_per_s": "5.5e+12", "log10_rate_constant_per_s": {"rev-vdW-DF2": [5.1, 6.5, 7.4], "r²SCAN+rVV10": [5.3, 6.6, 7.6], "optB88-vdW": [5.3, 6.6, 7.5], "RPBE": [7.5, 8.5, 9.1], "range": [2.4, 2.0, 1.7], "range_without_RPBE": [0.2, 0.1, 0.2]}}, "backward": {"rev-vdW-DF2_zero_point_change_to_the_top_eV": -0.02, "rev-vdW-DF2_prefactor_over_the_top_at_300_°C_per_s": "2.5e+12", "log10_rate_constant_per_s": {"rev-vdW-DF2": [5.6, 6.8, 7.6], "r²SCAN+rVV10": [5.8, 6.9, 7.8], "optB88-vdW": [5.5, 6.7, 7.6], "RPBE": [5.2, 6.5, 7.3], "range": [0.6, 0.4, 0.5], "range_without_RPBE": [0.3, 0.2, 0.2]}}}, "in_rev-vdW-DF2": {"apart": {"Mo(CO)2(NO)*": "Mo to 6 Mo; C to 3 Mo; O to 2 Mo (×3); C to 4 Mo; N to 2 Mo", "Mo(CO)2*": "Mo to 6 Mo; C to 2 Mo; C to 4 Mo; O to 3 Mo", "NO*": "N to 3 Mo; O to 1 Mo"}, "along_the_path": {"before": {"eV_against_the_top_on_the_structures_mesh": -0.75, "parting_Mo1–N6_Å": 2.07, "bonded": "Mo to 6 Mo; C to 3 Mo; O to 2 Mo (×3); C to 4 Mo; N to 2 Mo"}, "top": {"eV_against_the_top_on_the_structures_mesh": 0.0, "parting_Mo1–N6_Å": 3.32, "bonded": "Mo to 6 Mo; C to 3 Mo; O to 2 Mo (×3); C to 4 Mo; N to 2 Mo"}, "after": {"eV_against_the_top_on_the_structures_mesh": -0.07, "parting_Mo1–N6_Å": 3.7, "bonded": "Mo to 6 Mo; C to 3 Mo; O to 2 Mo (×2); C to 4 Mo; N to 2 Mo; O to 3 Mo"}}, "at_the_top": {"bonds_to_the_slab_Å": {"Mo1–Mo(s)": [2.56, 2.6, 2.74, 2.92, 3.1, 3.17], "C2–Mo(s)": [2.17, 2.29, 2.29], "O3–Mo(s)": [2.12, 2.34], "C4–Mo(s)": [2.25, 2.28, 2.3, 2.32], "O5–Mo(s)": [2.16, 2.25], "N6–Mo(s)": [2.05, 2.06], "O7–Mo(s)": [2.12, 2.16]}, "own_bonds_Å": {"Mo1–C2": 2.17, "C2–O3": 1.37, "Mo1–C4": 2.09, "C4–O5": 1.41, "N6–O7": 1.44}, "bader_charge_e": -3.44, "bader_charges_e": {"Mo1": 0.61, "C2": -0.27, "O3": -1.07, "C4": -0.42, "O5": -1.04, "N6": -0.55, "O7": -0.7}, "work_function_eV": {"clean": 4.45, "with_it": 4.85}, "d_band_centre_of_the_bonded_atoms_when_clean_eV": -0.18, "largest_move_of_a_slab_atom_Å": 0.2, "wavenumbers_cm-1": "37 119 146 181 198 224 269 301 304 326 337 340 396 398 419 456 465 494 804 851 972", "structure_Å": "Mo1 0.00 0.00 0.81; C2 1.20 1.81 0.95; O3 1.64 2.93 1.60; C4 -1.73 1.04 0.26; O5 -2.89 0.98 1.06; N6 0.53 -3.21 1.48; O7 -0.49 -4.21 1.57; Mo(s) -0.95 -0.16 -1.57; Mo(s) 1.10 -1.97 -1.42; Mo(s) -0.13 2.29 -0.69; Mo(s) 2.10 0.45 -0.66; Mo(s) -2.86 -0.93 0.05; Mo(s) -0.97 -2.68 0.17; Mo(s) 3.08 2.74 0.05; Mo(s) 0.97 4.64 0.14; Mo(s) -2.93 1.77 -1.57; Mo(s) -4.89 1.07 0.04; Mo(s) 1.07 -4.68 0.15"}}, "doubts": ["Some of these results are doubtful; see the notes after them."], "notes_on_the_results": {"doubts": ["On a rigid slab the saddle has no imaginary mode, so its lowest one is left out of the rates."]}, "run_times": ["a search for a fragment's poses with the learned potential PET-MAD (73 atoms): 782 s on 16 vCPUs (AMD EPYC).", "a search for a step's saddles with the learned potential PET-MAD (73 atoms): 843 s on 16 vCPUs (AMD EPYC).", "rev-vdW-DF2 search for a saddle and its ends in our DFT code, with the learned potential PET-MAD choosing the steps, 2 runs (73 atoms): 539 to 6,891 s each on 16 vCPUs (AMD EPYC, Intel Xeon).", "rev-vdW-DF2 relaxation of a slab in our DFT code (66 atoms): 29 s on 16 vCPUs (AMD EPYC).", "rev-vdW-DF2 single point on a slab in our DFT code, with a search for lower electronic states, 3 runs (66 to 73 atoms): 15 to 307 s each on 16 vCPUs (AMD EPYC, Intel Xeon).", "r²SCAN+rVV10 single point on a slab in our DFT code, with a search for lower electronic states, 2 runs (66 to 73 atoms): 109 to 209 s each on 16 vCPUs (AMD EPYC, Intel Xeon).", "optB88-vdW single point on a slab in our DFT code, with a search for lower electronic states, 2 runs (66 to 73 atoms): 31 to 54 s each on 16 vCPUs (AMD EPYC).", "RPBE single point on a slab in our DFT code, with a search for lower electronic states, 2 runs (66 to 73 atoms): 29 to 122 s each on 16 vCPUs (AMD EPYC, Intel Xeon).", "searches for saddles and their ends with a learned potential, and not DFT (73 atoms): 25 s on one shared H100.", "rev-vdW-DF2 force constants of an adsorbate by finite differences in our DFT code, 2 runs (73 atoms): 452 to 928 s each on 16 vCPUs (Intel Xeon)."]}